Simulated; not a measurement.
{"formula": "Ag2ScAlSe4", "space_group": "Pmn2_1", "property": "relaxed structure and formation energy", "method": {"name": "r²SCAN+rVV10", "program": "dft"}, "notes": ["A learned potential took the relaxation's first steps, and DFT finished it. No distortion of lower symmetry was looked for, except any that an order of spins or orbitals brings, so the crystal may be unstable against one.", "The hull is built from a list of measured and predicted phases of these elements, in the same method. Most of those were relaxed by a learned potential and then loosely by DFT, which in a few left the potential's cell as it was.", "In our tests the cohesive energies of 22 transition metals missed by 0.4 eV per atom on average, and a compound carries its elements' errors in proportion.", "A label such as Se1 counts that element's sites, in the structure's order.", "Our list of phases has no other structure of this formula, so none was compared.", "r²SCAN+rVV10 puts Cu's and Ag's filled d levels too high, so such a compound's gap is typically 0.6 to 1.1 eV too narrow, and can close."], "values": {"formation_energy_eV_per_atom": -0.898, "energy_above_hull_meV_per_atom": 101, "cohesive_energy_eV_per_atom": 4.04, "band_gap_eV": 1.99, "gap_is_direct": true, "least_direct_gap_eV": 1.99, "density_g_per_cm3": 4.9, "volume_Å3_per_atom": 25.59, "magnetic_order": "none", "dimensions_of_bonding": 3, "is_polar": true, "nearest_neighbours_Å": {"Al–Se": 2.38, "Sc–Se": 2.55, "Ag–Se": 2.6}, "neighbours": {"Ag": "4 Se at 2.60 to 2.70 Å [AgSe₄ tetrahedron, angles 102 to 122°]", "Sc": "4 Se (1 at 2.55, 1 at 2.57 and 2 at 2.59 Å) [ScSe₄ tetrahedron]", "Al": "4 Se (1 at 2.38 and 3 at 2.39 Å) [AlSe₄ tetrahedron]", "Se1": "1 Al at 2.38 Å, 1 Sc at 2.57 Å and 2 Ag at 2.63 Å", "Se2": "1 Al at 2.39 Å, 1 Sc at 2.55 Å and 2 Ag at 2.66 Å", "Se3": "1 Al at 2.39 Å, 1 Sc at 2.59 Å and 2 Ag at 2.60 and 2.70 Å"}, "shortest_distances_of_other_pairs_Å": {"Ag–Sc": 3.89, "Ag–Ag": 3.96, "Ag–Al": 4.0}, "lowest_mixture_of_other_formulas": [{"formula": "AgAlSe2", "space_group": "I-42d", "share_of_atoms": 0.5, "formation_energy_eV_per_atom": -0.712, "structure_is_from": "the Materials Project"}, {"formula": "AgScSe2", "space_group": "P-3m1", "share_of_atoms": 0.5, "formation_energy_eV_per_atom": -1.285, "structure_is_from": "the Materials Project"}], "energy_above_that_mixture_meV_per_atom": 101}, "structure": {"cell": {"a": 8.208, "b": 7.263, "c": 6.866}, "sites": [["Ag", "4b", 0.2415, 0.1945, 0], ["Sc", "2a", 0, 0.3391, 0.4634], ["Al", "2a", 0, 0.6769, 0.9739], ["Se", "2a", 0, 0.3761, 0.836], ["Se", "2a", 0, 0.6629, 0.3215], ["Se", "4b", 0.2382, 0.8423, 0.876]], "relaxed_in": "r²SCAN+rVV10", "before_relaxation": {"source": "a calculated one from the Alexandria database", "space_group": "Pmn2_1", "cell": {"a": 8.331, "b": 7.373, "c": 6.943}, "sites": [["Ag", "4b", 0.2439, 0.1895, 0], ["Sc", "2a", 0, 0.3411, 0.4692], ["Al", "2a", 0, 0.6727, 0.9769], ["Se", "2a", 0, 0.3717, 0.8417], ["Se", "2a", 0, 0.6617, 0.3253], ["Se", "4b", 0.2384, 0.8368, 0.8788]]}}, "notes_on_the_results": {"notes": ["Through its 4 Se, Ag shares corners with 4 Ag (Ag–Se–Ag 98 to 114°), 4 Sc and 4 Al. Through its 4 Se, Sc shares corners with 8 Ag and 4 Al. Through its 4 Se, Al shares corners with 8 Ag and 4 Sc.", "The formation energy is relative to fcc Ag, hcp Sc (ferromagnetic in r²SCAN+rVV10, unlike the real metal; the moments lower that metal by about 40 meV per Sc atom), fcc Al and trigonal Se.", "No moments survive from a start with parallel spins.", "The band gap is direct, at the zone-boundary point k = (0, 0.5, 0). Here k is in the reciprocal axes of the conventional cell."], "on_the_method": {"known_error": "On compounds with a large volume per atom in our tests, it missed measured formation enthalpies by 0.06 eV per atom and volumes by 1.7% on average. Its competing phases and elements may have used any of our builds. Put on one zero, their energies agreed within 0.13 meV per atom in nine of ten, but about one magnetic run in fifty ended in another state."}}, "run_times": {"relaxation_and_ground_state": ["The learned potential PET-MAD, first guess at the structure, which DFT may not use (16 atoms): 14 s on 4 vCPUs (AMD EPYC).", "r²SCAN+rVV10 single point (16 atoms, 24 k-points, spin-polarised): 31 s on 4 vCPUs (AMD EPYC).", "r²SCAN+rVV10 single point (16 atoms, 96 k-points): 13 s on 16 vCPUs (Intel Xeon).", "r²SCAN+rVV10 relaxation (16 atoms, 24 k-points, 6 steps): 11 s on 16 vCPUs (AMD EPYC).", "r²SCAN+rVV10 single point with band energies, 2 runs (16 atoms, 36 k-points): 14 s (bands at 30 k-points) and 24 s (bands at 72 k-points) on 16 vCPUs (AMD EPYC).", "r²SCAN+rVV10 single point with band energies (16 atoms, 36 k-points, bands at 10 k-points): 26 s on 4 vCPUs (AMD EPYC).", "Together these used 21 vCPU-minutes."]}}